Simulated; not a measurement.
{"formula": "Ca2Ga1.5Al0.5O5", "space_group": "Ima2", "property": "random alloy", "of": {"alloy": "Ca2(Ga1-xAlx)2O5", "x": 0.25}, "method": {"name": "r²SCAN on a special quasirandom cell of 126 atoms, at 0 K and without the entropy of mixing; the gap is HSE06's without spin–orbit coupling, self-consistent on one k-point, plus what a dense mesh adds in the end members, and with degenerate band edges averaged", "program": "The DFT code, and icet 4.0 for the arrangement", "known_error": "In our tests on crystals other than halides to which it gave 4 to 6 eV, HSE06 missed 14 measured band gaps by 0.4 eV on average, nearly always too narrow, and 28 edges of absorption by as much, either way; in 15 alloys, mostly of tetrahedral semiconductors, its bowing was 0.2 eV off on average."}, "notes": ["In our tests two codes' mixing energies differed by up to 1.3 meV per atom, which here would be 0.03 eV in the interaction parameter.", "The distances are means over each shared site's 4 or 6 nearest atoms.", "Al is spread evenly over 2 kinds of site, though real atoms may prefer one.", "The formation energy is relative to fcc Ca, α-Ga, fcc Al and O₂ molecules."], "caution": "Some of these results are doubtful; see the notes after them.", "structure": {"cell": {"a": 14.527, "b": 5.533, "c": 5.322}, "sites": [["Ca", "8c", 0.1072, 0.0272, 0], [{"Ga": 0.75, "Al": 0.25}, "4a", 0, 0, 0.4899], [{"Ga": 0.75, "Al": 0.25}, "4b", 0.25, 0.5719, 0.0377], ["O", "4b", 0.25, 0.6278, 0.3836], ["O", "8c", 0.0133, 0.7463, 0.2415], ["O", "8c", 0.1414, 0.0668, 0.4642]], "relaxed_in": "r²SCAN", "starting_structure": "one between the relaxed Ca2Ga2O5 and Ca2Al2O5, both begun in the structure of Ca2Ga2O5, which is a calculated one from the Materials Project"}, "values": {"band_gap_eV": 4.38, "band_gap_with_spin_orbit_eV": 4.38, "gap_type": null, "valence_top_at": "Γ", "conduction_bottom_at": "Γ", "bowing_at_this_x_eV": -0.21, "end_members_gaps_in_this_structure_eV": {"Ca2Ga2O5": 4.02, "Ca2Al2O5": 5.3}, "mixing_energy_meV_per_atom": 2.1, "interaction_parameter_eV_per_shared_site": 0.051, "formation_energy_eV_per_atom": -2.799, "density_g_per_cm3": 4.32, "volume_Å3_per_atom": 11.88, "volume_above_vegards_law_percent": 0.1, "mean_nearest_neighbour_distances_Å": {"Ga–O": 1.94, "Al–O": 1.86}}, "ground_state": {"method": "r²SCAN", "program": "dft", "energy_above_hull_meV_per_atom": 10}, "notes_on_the_results": {"notes": ["The direct and indirect gaps are too close to tell which is the smaller.", "Among measured and predicted phases the hull is of Ca2GaAlO5 (Ima2), Ca3Ga4O9 (Cmm2) and CaO (Fm-3m), and lies 8 meV per atom below the end members in this structure, from which the mixing energy is taken.", "The structure is the supercell's average, in Ca2Ga2O5's symmetry, and the atoms lie up to 0.09 Å from its sites. A learned potential took the relaxation's first steps, and DFT finished it."]}, "run_times": {"this_property": ["r²SCAN single point, 2 runs (18 atoms): 25 s (48 k-points, spin-polarised) and 25 s (200 k-points) on 4 vCPUs (AMD EPYC).", "r²SCAN relaxation (18 atoms, 48 k-points, 5 steps): 21 s on 4 vCPUs (AMD EPYC).", "r²SCAN single point with band energies (18 atoms, 48 k-points, bands at 62 k-points): 15 s on 16 vCPUs (AMD EPYC).", "r²SCAN single point with band energies (18 atoms, 48 k-points, bands at 4 k-points): 12 s on 4 vCPUs (AMD EPYC).", "The learned potential PET-MAD, first guess at the structure, which DFT may not use (18 atoms): 16 s on 4 vCPUs (Intel Xeon).", "r²SCAN single point, 4 runs (18 atoms): from 23 s (56 k-points) to 28 s (72 k-points, spin-polarised) on 4 vCPUs (Intel Xeon), summing to 1.8 min.", "r²SCAN relaxation, 2 runs (4 steps): 10 s (18 atoms, 72 k-points) and 97 s (126 atoms, 2×2×2 k-mesh) on 16 vCPUs (Intel Xeon).", "r²SCAN single point with band energies, 2 runs: 16 s (18 atoms, 72 k-points, bands at 78 k-points) and 28 s (126 atoms, 1 k-point, bands at 2 k-points) on 16 vCPUs (Intel Xeon).", "r²SCAN single point with band energies, 3 runs (18 atoms): from 10 s (7 k-points, bands at 2 k-points) to 21 s (72 k-points, bands at 15 k-points) on 4 vCPUs (Intel Xeon), summing to 41 s.", "The learned potential PET-MAD, relaxations of the shaken end members, with the choice of their supercell (126 atoms): 68 s on 4 vCPUs (AMD EPYC).", "HSE06 single point with band energies, 4 runs (18 atoms, bands at 2 k-points): from 17 s (32 k-points) to 32 s (7 k-points) on 16 vCPUs (Intel Xeon), summing to 1.8 min.", "icet and the learned potential PET-MAD, search for a special quasirandom structure, and its relaxation to start DFT from (126 atoms): 76 s on 4 vCPUs (AMD EPYC).", "r²SCAN+SOC single point with band energies, 2 runs (18 atoms, 7 k-points, bands at 2 k-points): 25 to 30 s each on 4 vCPUs (Intel Xeon).", "HSE06 single point with unfolded bands (126 atoms, 1 k-point, bands at 2 k-points): 55 min on 16 vCPUs (Intel Xeon).", "Together these used 16 vCPU-hours.", "Its runs, timed or not, include those on its pure end members."]}}